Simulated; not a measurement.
{"formula": "Cs2HgBr4", "space_group": "P2_1/c", "property": "relaxed structure and formation energy", "method": {"name": "r²SCAN+rVV10", "program": "dft", "known_error": "On compounds with a large volume per atom in our tests, it missed measured formation enthalpies by 0.06 eV per atom and volumes by 1.7% on average. Its competing phases and elements may have used one too. Put on one zero, their energies agreed within 0.13 meV per atom in nine of ten, but about one magnetic run in fifty ended in another state."}, "notes": ["The values with spin–orbit coupling rest on a further run, with no atom moved. All the others leave it out.", "The hull is built from a list of measured and predicted phases of these elements, in the same method. Most of those were relaxed by a learned potential and then loosely by DFT, which in a few left the potential's cell as it was.", "A label such as Cs1 counts that element's sites, in the structure's order.", "The formation energy is relative to bcc Cs, solid Hg and solid Br₂.", "The gap of a halide in r²SCAN+rVV10 is typically 25 to 35% too narrow, by our tests."], "values": {"formation_energy_eV_per_atom": -1.436, "energy_above_hull_meV_per_atom": 3, "cohesive_energy_eV_per_atom": 2.61, "band_gap_eV": 2.91, "gap_is_direct": true, "least_direct_gap_eV": 2.91, "density_g_per_cm3": 4.76, "volume_Å3_per_atom": 39.16, "magnetic_order": "none", "formation_energy_with_spin_orbit_eV_per_atom": -1.436, "band_gap_with_spin_orbit_eV": 2.83, "least_direct_gap_with_spin_orbit_eV": 2.83, "dimensions_of_bonding": 3, "is_polar": false, "nearest_neighbours_Å": {"Hg–Br": 2.6, "Cs–Br": 3.55}, "neighbours": {"Cs1": "9 Br (8 at 3.55 to 3.80 and 1 at 4.33 Å) and 1 Hg at 4.11 Å", "Cs2": "9 Br at 3.62 to 4.51 Å and 1 Hg at 4.04 Å [1 more Br at 4.82 Å]", "Hg": "4 Br at 2.60 to 2.65 Å [HgBr₄ tetrahedron, angles 103 to 121°]", "Br1": "1 Hg at 2.63 Å and 5 Cs at 3.70 to 4.10 Å", "Br2 and Br3": "1 Hg at 2.64 to 2.65 Å and 4 Cs at 3.55 to 3.78 Å", "Br4": "1 Hg at 2.60 Å and 5 Cs (3 at 3.60 to 3.80 and 2 at 4.33 to 4.51 Å)"}, "lowest_mixture_of_other_formulas": [{"formula": "Cs7Hg3Br13", "space_group": "I4/mcm", "share_of_atoms": 0.821, "formation_energy_eV_per_atom": -1.494, "structure_is_by_analogy": true}, {"formula": "CsHgBr3", "space_group": "C2/c", "share_of_atoms": 0.179, "formation_energy_eV_per_atom": -1.186, "structure_is_from": "the Materials Project"}], "energy_above_that_mixture_meV_per_atom": 3}, "measured": ["Measured at 213 K: a = 7.873 Å, b = 10.231 Å, c = 15.980 Å and β = 119.52° (Pinheiro et al., Acta Crystallographica B, 1998; COD 2105662). The relaxed volume is 2.1% smaller. In the measured cell, the relaxed fractional coordinates put every atom within 0.27 Å of its measured place.", "Measured: volume 40.00 Å³/atom (213 K, diffraction)."], "structure": {"cell": {"a": 7.7, "b": 10.196, "c": 15.777, "beta": 117.7}, "sites": [["Cs", "4e", 0.055, 0.0087, 0.3284], ["Cs", "4e", 0.3788, 0.1081, 0.1105], ["Hg", "4e", 0.3313, 0.7153, 0.0723], ["Br", "4e", 0.1145, 0.6632, 0.4094], ["Br", "4e", 0.2236, 0.6927, 0.6979], ["Br", "4e", 0.3162, 0.1832, 0.8691], ["Br", "4e", 0.3269, 0.0386, 0.5851]], "relaxed_in": "r²SCAN+rVV10", "before_relaxation": {"source": "a measured one from the Crystallography Open Database", "space_group": "P2_1/c", "cell": {"a": 7.873, "b": 10.231, "c": 15.98, "beta": 119.52}, "sites": [["Cs", "4e", 0.0685, 0.0159, 0.3282], ["Cs", "4e", 0.3604, 0.1186, 0.102], ["Hg", "4e", 0.3282, 0.721, 0.0755], ["Br", "4e", 0.1212, 0.6758, 0.407], ["Br", "4e", 0.1927, 0.6857, 0.6817], ["Br", "4e", 0.3283, 0.1754, 0.8616], ["Br", "4e", 0.3347, 0.0278, 0.5897]]}}, "notes_on_the_results": {"notes": ["DFT reaches this structure both by itself and after a learned potential has taken the relaxation's first steps. No distortion of lower symmetry was looked for, except any that an order of spins or orbitals brings, so the crystal may be unstable against one.", "Another structure of this formula, one from the Materials Project in space group P2_1/m, lies 2 meV per atom below the crystal, which counts as a tie, and has nearly the same volume.", "No moments survive from a start with parallel spins.", "The band gap is direct, at Γ."]}, "run_times": {"relaxation_and_ground_state": ["r²SCAN+rVV10 single point, 2 runs (28 atoms, 12 k-points, spin-polarised): 19 to 23 s each on 16 vCPUs (AMD EPYC).", "r²SCAN+rVV10 single point (28 atoms, 6 k-points): 25 s on 4 vCPUs (AMD EPYC).", "r²SCAN+rVV10 relaxation, 3 runs (28 atoms): from 21 s (12 k-points, 6 steps) to 25 s (8 k-points, 6 steps) on 16 vCPUs (AMD EPYC), summing to 68 s.", "r²SCAN+rVV10 single point with band energies, 2 runs (28 atoms, 12 k-points): 14 s (bands at 5 k-points) and 32 s (bands at 34 k-points) on 16 vCPUs (AMD EPYC).", "r²SCAN+rVV10+SOC single point with band energies (28 atoms, 6 k-points, bands at 11 k-points): 48 s on 16 vCPUs (AMD EPYC).", "Together these used 56 vCPU-minutes."]}}